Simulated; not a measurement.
{"formula": "LaVO4", "space_group": "P2_1/c", "property": "relaxed structure and ground state", "method": {"name": "vdW-DF2", "program": "VASP 6.6.1", "in_general": "The crystal is relaxed with density functional theory in VASP, a plane-wave PAW code, using vdW-DF2, a nonlocal van der Waals functional, with spin. DFT starts from a learned potential's guess (PET-MAD or PET-OMat) where that lies near the starting structure, and from the starting structure too where the guess goes far. A few collinear magnetic orders are tried wherever a moment survives, and the relaxation keeps the starting symmetry unless such an order lowers it. All this is at 0 K, for perfectly ordered crystals, without zero-point energy, spin–orbit coupling or a Hubbard U. VASP gives the energies, forces and stresses, and our own optimiser moves the atoms and the cell, with the stress corrected for the finite cutoff."}, "values": {"volume_Å3_per_atom": 14.92, "density_g_per_cm3": 4.71, "formation_energy_eV_per_atom": -3.388, "band_gap_eV": 3.28, "least_direct_gap_eV": 3.34, "magnetic_order": "none"}, "structure": {"cell": {"a": 6.91, "b": 7.445, "c": 8.603, "beta": 126}, "sites": [["La", "4e", 0.1784, 0.1538, 0.2761], ["V", "4e", 0.314, 0.6621, 0.2001], ["O", "4e", 0.1168, 0.6559, 0.6136], ["O", "4e", 0.178, 0.0028, 0.7521], ["O", "4e", 0.3453, 0.6006, 0.0223], ["O", "4e", 0.3923, 0.2163, 0.1149]], "relaxed_in": "vdW-DF2", "starting_structure": "a measured one from the Crystallography Open Database", "before_relaxation": {"space_group": "P2_1/c", "cell": {"a": 6.725, "b": 7.283, "c": 8.399, "beta": 125.8}, "sites": [["La", "4e", 0.1726, 0.1572, 0.2762], ["V", "4e", 0.3143, 0.6648, 0.1992], ["O", "4e", 0.1102, 0.6564, 0.6143], ["O", "4e", 0.1829, 0.0021, 0.7554], ["O", "4e", 0.3413, 0.605, 0.0171], ["O", "4e", 0.3902, 0.2205, 0.1179]]}}, "measured": ["Measured at an unlisted temperature: a = 6.725 Å, b = 7.283 Å, c = 8.399 Å and β = 125.80° (Journal of Applied Crystallography, 2010; COD 2300278). The relaxed volume is 7.3% larger. In the measured cell, the relaxed fractional coordinates put every atom within 0.05 Å of its measured place."], "notes_on_the_results": {"notes": ["Relaxed LaVO₄: space group P2_1/c, 24 atoms in the primitive cell, 14.92 Å³ per atom, 4.71 g/cm³", "Neighbours: La has 9 O (8 at 2.56 to 2.71 and 1 at 3.06 Å) [1 more O at 3.48 Å]. V has 4 O at 1.73 to 1.76 Å [VO₄ tetrahedron, angles 101 to 116°]. O1 has 1 V at 1.75 Å and 3 La (1 at 2.60, 1 at 2.71 and 1 at 3.06 Å). O2 has 1 V at 1.76 Å and 2 La at 2.57 and 2.60 Å. O3 has 1 V at 1.73 Å and 2 La at 2.56 and 2.70 Å. O4 has 1 V at 1.74 Å and 2 La at 2.56 and 2.60 Å. The shortest La–V distance is 3.39 Å.", "Formation energy: −3.388 eV per atom, from double hcp La (space group P6_3/mmc), bcc V (space group Im-3m) and O₂ molecules.", "Magnetism: no moments survive from a start with parallel spins.", "Band gap (vdW-DF2): 3.28 eV, indirect, from the zone-boundary point k = (0.5, 0, 0) to a point near k = (0, 0, 0.33). The least direct gap is 3.34 eV, at a point near k = (0.33, 0.06, −0.71). Here k is in the reciprocal axes of the conventional cell."]}, "run_times": {"this_calculation": ["The learned potential PET-OMat, first guess at the structure, which DFT may not use (24 atoms): 13 s on 4 vCPUs (AMD EPYC).", "VASP, vdW-DF2 single point, 2 runs (24 atoms): 4.4 min (16 k-points, spin-polarised, light settings) and 6.8 min (60 k-points) on 32 vCPUs.", "The learned potential PET-OMat, finite-difference Hessian to precondition DFT's relaxation (24 atoms): 13 s on 4 vCPUs (Intel Xeon).", "VASP, vdW-DF2 relaxation (24 atoms, 16 k-points, 6 steps): 8.4 min on 32 vCPUs (Intel Xeon).", "VASP, vdW-DF2 single point with band energies (24 atoms, 30 k-points, bands at 123 k-points): 34 min on 32 vCPUs (AMD EPYC).", "Together these used 28 vCPU-hours."]}}